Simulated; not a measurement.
{"formula": "SrSnO3", "space_group": "Pnma", "property": "point defect", "of": {"defect": "F on O's site", "site": ["O", "4c", 0.4865, 0.25, 0.5673]}, "method": {"name": "r²SCAN supercell at one k-point, searched from several starting structures in PBEsol, corrected for its size, and set against HSE06's band edges", "program": "VASP 6.6.1, with our DFT code for the band edges and the permittivity, and pydefect 0.10.1 for the correction", "known_error": "Twenty donors' levels were 0.15 eV from measured ones on average, but the seven deeper than 0.1 eV were 0.4 off and the worst 1.4; formation energies were 0.5 eV off for Schottky and Frenkel pairs, nearly all in halides, and a like calculation of neutral oxygen vacancies was 0.8 eV off."}, "notes": ["Charges from +1 to −1 were calculated, in a supercell of 80 atoms whose images lie 11.4 Å apart. There, at one mean-value k-point, away from Γ, VASP relaxed nine defect structures with PBEsol, and then, with r²SCAN, the best at each charge that the defect held. A relaxation stops, often at its first step in the second functional, once it is predicted to gain under 4 meV more in the first or 8 meV in the second, and that gain is counted. One that runs out of steps may have up to 50 meV left. The size correction (after Kumagai and Oba) uses a static permittivity of 14.5 to 17.0 by axis. Of two sites it is on the one that is lowest at a charge of +1, by 0.01 eV in PBEsol. Its other charges were started only there, and on another site its levels may differ.", "The remaining notes are on the crystal's structure and ground state.", "The gap in r²SCAN is typically 20 to 30% too narrow, by our tests."], "caution": "Some of these results are doubtful; see the notes after them.", "structure": {"cell": {"a": 5.73, "b": 8.087, "c": 5.721}, "sites": [["Sr", "4c", 0.0268, 0.25, 0.4944], ["Sn", "4a", 0, 0, 0], ["O", "4c", 0.4865, 0.25, 0.5673], ["O", "8d", 0.2178, 0.5354, 0.7174]], "relaxed_in": "r²SCAN", "starting_structure": "a measured one from the Crystallography Open Database"}, "values": {"host_band_gap_eV": 3.53, "stable_charges": [1, 0], "further_charges_may_be_stable": true, "transition_levels": [{"charges": "+1/0", "above_valence_band_eV": 3.51, "below_conduction_band_eV": 0.02, "kind": "shallow donor"}], "formation_energy_with_fermi_level_at_valence_band_top_eV": {"+1": -2.13, "0": 1.38}, "formation_energy_with_fermi_level_in_mid_gap_eV": -0.37, "growth_for_these_energies": {"favours_the_defect": "most", "chemical_potentials_from_elements_at_0_K_eV": {"F": -4.36, "O": -2.8}, "in_equilibrium_with": ["elemental Sn", "solid SrF₂ from the Materials Project", "solid SnO₂ from the Materials Project"]}}, "ground_state": {"method": "r²SCAN", "program": "our DFT code", "energy_above_hull_meV_per_atom": 0, "magnetic_order": "none"}, "notes_on_the_results": {"notes": ["Aligned by the mean electrostatic potential, HSE06's valence-band top lies 0.82 eV below r²SCAN's, and its conduction-band bottom 0.07 eV above r²SCAN's, whose gap is 2.65 eV with the supercell's settings. These values leave out spin–orbit coupling, which hardly changes the ground state's gap. Unless it is said below, a deep level stays put while those edges move, so its depth changes by that edge's shift.", "The level (+1/0) is shallow: no deeper state of its electron was found by a search that began in PBEsol, and a hydrogen-like model with a calculated band mass of 0.36 free-electron masses binds it by roughly 0.02 eV.", "At a charge of +1, it has 2 Sn at 2.20 Å and 3 Sr at 2.57 to 3.16 Å, where O had 2 Sn at 2.06 Å and 3 Sr at 2.52 to 3.12 Å.", "At a charge of −1 the extra electrons spread widely from each of the search's usual starting structures that settled in PBEsol, whose conduction band lies too low. So four distorted starting structures were relaxed again at a k-point where that band lies 0.76 eV higher. None gave a settled structure with those electrons localised in the gap. A DX centre isn't ruled out.", "F₂ and O₂ are taken as no richer than at 1000 K and 1 bar, and all else is at 0 K. With the Fermi level less than 2.13 eV above the valence-band top its energy is below zero, so it would form until it had pushed the Fermi level back.", "Only the nearest neighbours are listed, so longer bonds may be left out. HSE06 often makes so wide a gap too narrow, by a few tenths of an eV or, in the widest, by over 2 eV, so levels may lie further from one edge or both than is given, and one just inside the true gap may be missed. The edges' error also passes into the formation energies of charged states, and of those with a shallow or localised carrier."]}, "run_times": {"this_property": ["Our DFT code, r²SCAN single point (20 atoms, 36 k-points): 25 s on 4 vCPUs (Intel Xeon Platinum 8259CL).", "Our DFT code, HSE06 single point (20 atoms, 32 k-points): 49 s on 16 vCPUs (AMD EPYC).", "Our DFT code, r²SCAN single point with band energies (20 atoms, 64 k-points, bands at 4 k-points): 11 s on 16 vCPUs (AMD EPYC).", "Our DFT code, r²SCAN DFPT Γ-point phonons, permittivity and Born charges with their ground state (20 atoms, 72 k-points, further k-points of its own for the field's response): 73 s on 16 vCPUs (Intel Xeon).", "pydefect, finite-size charge corrections, 9 runs: 2 to 3 s each on 4 vCPUs, summing to 19 s.", "Its runs, timed or not, include those on the perfect crystal, and any on an element, but not those behind its hull of competing phases."]}}